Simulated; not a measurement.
{"formula": "Sr3Sc2O5Te", "space_group": "P4/mmm", "property": "relaxed structure and formation energy", "method": {"name": "r²SCAN", "program": "dft", "known_error": "On oxides and halides in our tests, it missed measured formation enthalpies by 0.07 eV per atom and volumes by 1% on average. Its competing phases and elements may have used one too. Put on one zero, their energies agreed within 0.13 meV per atom in nine of ten, but about one magnetic run in fifty ended in another state."}, "notes": ["A learned potential took the relaxation's first steps, and DFT finished it. No distortion of lower symmetry was looked for, except any that an order of spins or orbitals brings, so the crystal may be unstable against one.", "The values with spin–orbit coupling rest on a further run, with no atom moved. All the others leave it out.", "The hull is built from a list of measured and predicted phases of these elements, in the same method. Most of those were relaxed by a learned potential and then loosely by DFT, which in a few left the potential's cell as it was.", "In our tests the cohesive energies of 22 transition metals missed by 0.4 eV per atom on average, and a compound carries its elements' errors in proportion.", "A label such as Sr1 counts that element's sites, in the structure's order.", "Our list of phases has no other structure of this formula, so none was compared.", "The gap in r²SCAN is typically 20 to 30% too narrow, by our tests."], "structure": {"cell": {"a": 4.129, "c": 11.179}, "sites": [["Sr", "1a", 0, 0, 0], ["Sr", "2g", 0, 0, 0.3307], ["Sc", "2h", 0.5, 0.5, 0.1757], ["O", "1c", 0.5, 0.5, 0], ["O", "4i", 0, 0.5, 0.1974], ["Te", "1d", 0.5, 0.5, 0.5]], "relaxed_in": "r²SCAN", "before_relaxation": {"source": "a calculated one, made by putting other elements into a structure from the Materials Project or the Crystallography Open Database and relaxing it with the learned potential PET-OMat", "space_group": "P4/mmm", "cell": {"a": 4.165, "c": 11.222}, "sites": [["Sr", "1a", 0, 0, 0], ["Sr", "2g", 0, 0, 0.331], ["Sc", "2h", 0.5, 0.5, 0.1768], ["O", "1c", 0.5, 0.5, 0], ["O", "4i", 0, 0.5, 0.199], ["Te", "1d", 0.5, 0.5, 0.5]]}}, "values": {"formation_energy_eV_per_atom": -3.219, "energy_above_hull_meV_per_atom": 14, "cohesive_energy_eV_per_atom": 5.94, "band_gap_eV": 2.75, "gap_is_direct": false, "least_direct_gap_eV": 2.92, "density_g_per_cm3": 4.88, "volume_Å3_per_atom": 17.33, "magnetic_order": "none", "formation_energy_with_spin_orbit_eV_per_atom": -3.218, "band_gap_with_spin_orbit_eV": 2.67, "least_direct_gap_with_spin_orbit_eV": 2.67, "dimensions_of_bonding": 3, "is_polar": false, "nearest_neighbours_Å": {"Sc–O": 1.96, "Sr–O": 2.55, "Sr–Te": 3.48}, "neighbours": {"Sr1": "12 O (4 at 2.92 and 8 at 3.02 Å) [SrO₁₂ cuboctahedron]", "Sr2": "4 O at 2.55 Å, 4 Sc at 3.40 Å and 4 Te at 3.48 Å [SrO₄Te₄ square antiprism]", "Sc": "5 O (1 at 1.96 and 4 at 2.08 Å), 8 Sr (4 at 3.40 and 4 at 3.52 Å) and 1 Te at 3.63 Å", "O1": "2 Sc at 1.96 Å (180° apart) and 4 Sr at 2.92 Å", "O2": "2 Sc at 2.08 Å (167° apart) and 4 Sr (2 at 2.55 and 2 at 3.02 Å)", "Te": "8 Sr at 3.48 Å and 2 Sc at 3.63 Å"}, "shortest_distances_of_other_pairs_Å": {"Sr–Sr": 3.7, "Sc–Sc": 3.93}, "lowest_mixture_of_other_formulas": [{"formula": "SrSc2O4", "space_group": "Pnma", "share_of_atoms": 0.636, "formation_energy_eV_per_atom": -3.647, "structure_is_from": "the Materials Project"}, {"formula": "SrO", "space_group": "Fm-3m", "share_of_atoms": 0.182, "formation_energy_eV_per_atom": -2.976, "structure_is_from": "the Materials Project"}, {"formula": "SrTe", "space_group": "Fm-3m", "share_of_atoms": 0.182, "formation_energy_eV_per_atom": -2.041, "structure_is_from": "the Materials Project"}], "energy_above_that_mixture_meV_per_atom": 14}, "notes_on_the_results": {"notes": ["Through its 12 O, Sr1 shares faces with 6 Sr and 8 Sc, and corners with 12 Sr. Through its 4 O and 4 Te, Sr2 shares faces with 6 Sr and 4 Sc, edges with 4 Sr, and corners with 12 Sr and 4 Sc. Through its 5 O and 1 Te, Sc shares faces with 8 Sr, and corners with 4 Sr and 6 Sc (Sc–O/Te–Sc 167 to 180°).", "The formation energy is relative to fcc Sr (ferromagnetic in r²SCAN, unlike the real metal; the moments lower that metal by about 8 meV per Sr atom), hcp Sc (ferromagnetic in r²SCAN, unlike the real metal; the moments lower that metal by about 40 meV per Sc atom), O₂ molecules and trigonal Te.", "No moments survive from a start with parallel spins.", "The band gap is indirect, from X to Γ. The least direct gap lies at Γ."]}, "run_times": {"relaxation_and_ground_state": ["The learned potential PET-MAD, first guess at the structure, which DFT may not use (11 atoms): 10 s on 4 vCPUs (Intel Xeon).", "r²SCAN single point, 3 runs (11 atoms): from 6 s (32 k-points) to 11 s (196 k-points) on 4 vCPUs (AMD EPYC), summing to 27 s.", "r²SCAN relaxation (11 atoms, 50 k-points, 6 steps): 11 s on 4 vCPUs (AMD EPYC).", "r²SCAN single point with band energies, 2 runs (11 atoms, 50 k-points): 9 s (bands at 14 k-points) and 17 s (bands at 59 k-points) on 4 vCPUs (AMD EPYC).", "r²SCAN+SOC single point with band energies (11 atoms, 32 k-points, bands at 9 k-points): 17 s on 4 vCPUs (AMD EPYC).", "Together these used 6.1 vCPU-minutes."]}}